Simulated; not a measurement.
{"formula": "Sr3Cu2Al9", "space_group": "Immm", "property": "electric field gradients and quadrupole couplings", "method": {"name": "r²SCAN", "program": "dft", "known_error": "In our tests on 74 crystals, 83 quadrupole couplings of various elements lay typically 10% from the measured ones, and within 25% four times in five, though small ones can be far off."}, "notes": ["The gradients are for atoms at rest. Vzz is the tensor's principal value of largest size. A coupling is the size of eQVzz/h, for the isotope's tabulated quadrupole moment Q (Stone, IAEA, INDC(NDS)-0833, 2021). A site's number counts its element's sites in the structure's order."], "caution": "Some of these results are doubtful; see the notes after them.", "structure": {"cell": {"a": 4.43, "b": 10.332, "c": 12.713}, "sites": [["Sr", "2a", 0, 0, 0], ["Sr", "4i", 0, 0, 0.3095], ["Cu", "4h", 0, 0.2198, 0.5], ["Al", "2d", 0.5, 0, 0.5], ["Al", "8l", 0, 0.2815, 0.1204], ["Al", "8l", 0, 0.3572, 0.3358]], "relaxed_in": "r²SCAN", "starting_structure": "a guess, made by putting other elements into a known structure and scaling its cell"}, "values": {"sites": {"Sr1": {"Vzz_1e21_V_per_m2": 1.39, "asymmetry": 0.48, "isotope": "87Sr", "quadrupole_coupling_size_MHz": 10.3, "highest_NQR_line_MHz": 1.68}, "Sr2": {"Vzz_1e21_V_per_m2": 1.57, "asymmetry": 0.38, "isotope": "87Sr", "quadrupole_coupling_size_MHz": 11.5, "highest_NQR_line_MHz": 1.9}, "Cu": {"Vzz_1e21_V_per_m2": -0.84, "asymmetry": 0.29, "Vzz_axis": "along c", "isotope": "63Cu", "quadrupole_coupling_size_MHz": 4.47, "highest_NQR_line_MHz": 2.27}, "Al1": {"Vzz_1e21_V_per_m2": -2.03, "asymmetry": 0.68, "isotope": "27Al", "quadrupole_coupling_size_MHz": 7.19, "highest_NQR_line_MHz": 2.0}, "Al2": {"Vzz_1e21_V_per_m2": 1.49, "asymmetry": 0.31, "isotope": "27Al", "quadrupole_coupling_size_MHz": 5.29, "highest_NQR_line_MHz": 1.56}, "Al3": {"Vzz_1e21_V_per_m2": 1.54, "asymmetry": 0.5, "isotope": "27Al", "quadrupole_coupling_size_MHz": 5.44, "highest_NQR_line_MHz": 1.56}}}, "ground_state": {"method": "r²SCAN", "program": "dft", "energy_above_hull_meV_per_atom": 95, "magnetic_order": "none"}, "notes_on_the_results": {"notes": ["At Cu, a coarser mesh of k-points changes the gradient by 9%.", "By Löwdin's projections, Cu's d orbitals hold 9.71 electrons, and dxy + dx²−y² − (dxz + dyz)/2 − dz² is +0.03, with z along the axis of Vzz. These counts move charge from anions to cations, so they compare only between sites with like neighbours, and to about 0.03 electron. A positive imbalance makes Vzz more positive, but uneven p orbitals, which aren't counted, often outweigh it.", "At Sr1, Sr2, Al1, Al2 and Al3, a coarser mesh of k-points may change the gradient by up to a quarter, or by 0.04 × 10²¹ V/m² where it is small."]}, "run_times": {"this_property": ["r²SCAN single point with electric field gradients, 2 runs (14 atoms): 7 s (288 k-points) and 13 s (675 k-points) on 16 vCPUs (AMD EPYC).", "r²SCAN single point (14 atoms, 288 k-points): 13 s on 16 vCPUs (AMD EPYC).", "Together these used 8.8 vCPU-minutes."]}}